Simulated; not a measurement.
{"formula": "LaPd2Al2", "space_group": "I4/mmm", "property": "orbital make-up of the electronic states", "method": {"name": "r²SCAN, with Löwdin's projections of the states", "program": "our DFT code", "known_error": "In our tests on 61 crystals, our DFT code and VASP agreed within 0.05 eV on a centre and 1 point on a share nine times in ten, but another choice of orbitals often changes a share by 10 to 60% of itself, and typically moves a centre by 0.1 eV, or by 0.3 for an early metal's d and 0.7 for a metal's p."}, "notes": ["Our DFT code projects the states on free atoms' orbitals, made orthogonal by Löwdin's method, and our own script averages over energy, so counts and shares are approximate.", "A shell's centre is the mean energy of the middle 80% of its filled states, over all its element's atoms, and its marks are the means around their 10% and 90% points. Its count includes its share of the bonds, so a formally empty shell has one too.", "Energies are from the Fermi level, and states are counted down to −12 eV, or −17 for La 5d and Al 3p. A shell may have gaps between its marks, so its centre is a mean and needn't be a level. Weight in a distant band can pull a mark far out, and the centre too.", "Densities of states are of both spins, and are converged to about 5%, except beside narrow peaks and in dips. Those at the Fermi level are averaged over about 0.1 eV, so beside a steep edge they take in its tail.", "The rest of the states lies in shells that aren't named, such as most elements' outer s, or in no orbital, as between the atoms. Most metals' empty p shells aren't projected on, so their neighbours' counts and shares take in part of that weight.", "The d shell of La is wide enough to take in part of the neighbours' states, so its weight in the filled states and at the Fermi level can be too high.", "The f shell of La is empty in the free atom, so its count is mixed in from other states, and its weight in the filled states and at the Fermi level depends much on the projection."], "caution": "The crystal's structure or ground state is in some doubt; see the notes after the results.", "structure": {"cell": {"a": 4.222, "c": 11.137}, "sites": [["La", "2a", 0, 0, 0], ["Pd", "4e", 0, 0, 0.3757], ["Al", "4d", 0, 0.5, 0.25]], "relaxed_in": "r²SCAN", "starting_structure": "a calculated one from the Alexandria database"}, "values": {"filled_shells": {"La 5d": {"electrons_per_atom": 2.0, "centre_eV": -2.29, "lower_mark_eV": -5.5, "upper_mark_eV": -0.2}, "La 4f": {"electrons_per_atom": 0.2, "centre_eV": -1.8, "lower_mark_eV": -4.5, "upper_mark_eV": -0.1}, "Pd 4d": {"electrons_per_atom": 9.3, "centre_eV": -3.72, "lower_mark_eV": -4.8, "upper_mark_eV": -2.5}, "Al 3p": {"electrons_per_atom": 2.1, "centre_eV": -3.1, "lower_mark_eV": -6.5, "upper_mark_eV": -0.3}}, "states_at_the_fermi_level_per_eV_per_atom": 0.7, "mean_states_per_eV_per_atom_in_ranges_from_the_fermi_level": {"−1.5 to 0 eV": 0.5, "−0.3 to 0 eV": 0.64, "0 to 0.3 eV": 0.67, "0 to 1.5 eV": 0.55}, "shares_at_the_fermi_level_percent": {"Al 3p": 41, "La 5d": 27, "Pd 4d": 14, "La 4f": 4, "the rest": 14}, "states_at_the_fermi_level_per_eV_per_atom_of_its_element": {"La 5d": 0.96, "La 4f": 0.13, "Pd 4d": 0.24, "Al 3p": 0.72}}, "ground_state": {"method": "r²SCAN", "program": "our DFT code", "energy_above_hull_meV_per_atom": 21, "magnetic_order": "none"}, "notes_on_the_results": {"notes": ["Within 1.5 eV of the Fermi level the density of states, per eV and atom and averaged over about 0.1 eV, is highest (0.74) at +0.05 eV. It stays above half of that from −1.33 to +1.48 eV. Within 1.5 eV of the Fermi level it is lowest (0.30) at the lower end of that range.", "The remaining notes are on the crystal's structure and ground state.", "Another structure of this formula, one from the Materials Project in space group P4/nmm, lies 19 meV per atom below the crystal."]}, "run_times": {"this_property": ["Our DFT code, r²SCAN single point with density of states (5 atoms, 9×9×9 k-mesh, 17×17×17 k-mesh for the density of states): 23 s on 4 vCPUs (AMD EPYC)."]}}